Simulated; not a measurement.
{"formula": "TaSiSe", "space_group": "P4/nmm", "property": "relaxed structure and formation energy", "method": {"name": "r²SCAN+rVV10", "program": "dft", "known_error": "On layered crystals in our tests, it missed measured formation enthalpies by 0.08 eV per atom and volumes by 1.9% on average. Its competing phases and elements may have used any of our builds. Put on one zero, their energies agreed within 0.13 meV per atom in nine of ten, but about one magnetic run in fifty ended in another state."}, "notes": ["A learned potential took the relaxation's first steps, and DFT finished it. No distortion of lower symmetry was looked for, except any that an order of spins or orbitals brings, so the crystal may be unstable against one.", "The values with spin–orbit coupling rest on a further run, with no atom moved. All the others leave it out.", "The hull is built from a list of measured and predicted phases of these elements, in the same method. Most of those were relaxed by a learned potential and then loosely by DFT, which in a few left the potential's cell as it was.", "In our tests the cohesive energies of 22 transition metals missed by 0.4 eV per atom on average, and a compound carries its elements' errors in proportion.", "The states at the Fermi level are averaged over about 0.1 eV.", "The formation energy is relative to bcc Ta, diamond Si and trigonal Se.", "Our list of phases has no other structure of this formula, so none was compared."], "values": {"formation_energy_eV_per_atom": -0.642, "energy_above_hull_meV_per_atom": 70, "cohesive_energy_eV_per_atom": 5.93, "band_gap_eV": 0.0, "states_at_fermi_level_per_eV_per_atom": 0.36, "unenhanced_sommerfeld_coefficient_mJ_per_K2_per_mol_of_atoms": 0.86, "density_g_per_cm3": 8.65, "volume_Å3_per_atom": 18.43, "magnetic_order": "none", "formation_energy_with_spin_orbit_eV_per_atom": -0.638, "band_gap_with_spin_orbit_eV": 0.0, "states_at_fermi_level_with_spin_orbit_per_eV_per_atom": 0.36, "dimensions_of_bonding": 2, "is_polar": false, "nearest_neighbours_Å": {"Si–Si": 2.41, "Ta–Si": 2.61, "Ta–Se": 2.72}, "neighbours": {"Ta": "4 Si at 2.61 Å, 4 Se at 2.72 Å and 4 Ta at 3.41 Å", "Si": "4 Si at 2.41 Å and 4 Ta at 2.61 Å", "Se": "4 Ta at 2.72 Å"}, "lowest_mixture_of_other_formulas": [{"formula": "TaSe2", "space_group": "P6_3/mmc", "share_of_atoms": 0.5, "formation_energy_eV_per_atom": -0.938, "structure_is_from": "the Materials Project"}, {"formula": "TaSi2", "space_group": "P6_422", "share_of_atoms": 0.5, "formation_energy_eV_per_atom": -0.486, "structure_is_from": "the Materials Project"}], "energy_above_that_mixture_meV_per_atom": 70}, "structure": {"origin_choice": 2, "cell": {"a": 3.408, "c": 9.521}, "sites": [["Ta", "2c", 0.25, 0.25, 0.2078], ["Si", "2a", 0.75, 0.25, 0], ["Se", "2c", 0.25, 0.25, 0.6604]], "relaxed_in": "r²SCAN+rVV10", "before_relaxation": {"source": "a calculated one from the Alexandria database", "space_group": "P4/nmm", "origin_choice": 2, "cell": {"a": 3.426, "c": 9.962}, "sites": [["Ta", "2c", 0.25, 0.25, 0.2003], ["Si", "2a", 0.75, 0.25, 0], ["Se", "2c", 0.25, 0.25, 0.6724]]}}, "notes_on_the_results": {"notes": ["Through its 4 Se, Ta shares edges with 4 Ta, and corners with 4 Ta (Ta–Se–Ta 125°). That count leaves out Si.", "The strongest bonds, judged by their lengths, form layers, and the shortest contact between those is Se–Se at 3.89 Å.", "No lower state came from starting with parallel or opposed spins. The first, coarse run had moments, which died in the relaxation."]}, "run_times": {"relaxation_and_ground_state": ["The learned potential PET-MAD, first guess at the structure, which DFT may not use (6 atoms): 12 s on 4 vCPUs (AMD EPYC).", "r²SCAN+rVV10 single point, 9 runs: from 4 s (6 atoms, 288 k-points, light settings) to 14 s (12 atoms, 144 k-points, spin-polarised, light settings) on 4 vCPUs (AMD EPYC), summing to 68 s.", "r²SCAN+rVV10 single point, 2 runs (12 atoms, spin-polarised, light settings): 5 s (144 k-points) and 7 s (150 k-points) on 16 vCPUs (AMD EPYC).", "r²SCAN+rVV10 relaxation, 3 runs (6 atoms): from 10 s (800 k-points, 6 steps) to 12 s (324 k-points, spin-polarised, 7 steps) on 16 vCPUs (AMD EPYC), summing to 34 s.", "r²SCAN+rVV10 single point with band energies (6 atoms, 384 k-points, bands at 205 k-points): 6 s on 16 vCPUs (AMD EPYC).", "r²SCAN+rVV10 single point with density of states (6 atoms, 243 k-points, 1,944-point k-mesh for the density of states): 13 s on 4 vCPUs (AMD EPYC).", "r²SCAN+rVV10+SOC single point with density of states (6 atoms, 243 k-points, 1,944-point k-mesh for the density of states): 13 s on 16 vCPUs (AMD EPYC).", "Together these used 24 vCPU-minutes."]}}